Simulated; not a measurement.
{"formula": "ScPd5", "space_group": "P-62m", "property": "relaxed structure and formation energy", "method": {"name": "r²SCAN", "program": "dft", "known_error": "On alloys and other crystals with few anions or none in our tests, it missed measured formation enthalpies by 0.05 eV per atom and volumes by 1.5% on average. Its competing phases and elements may have used any of our builds. Put on one zero, their energies agreed within 0.13 meV per atom in nine of ten, but about one magnetic run in fifty ended in another state."}, "notes": ["A learned potential took the relaxation's first steps, and DFT finished it. No distortion of lower symmetry was looked for, except any that an order of spins or orbitals brings, so the crystal may be unstable against one.", "The hull is built from a list of measured and predicted phases of these elements, in the same method. Most of those were relaxed by a learned potential and then loosely by DFT, which in a few left the potential's cell as it was.", "In our tests the cohesive energies of 22 transition metals missed by 0.4 eV per atom on average, and a compound carries its elements' errors in proportion.", "The states at the Fermi level are averaged over about 0.1 eV.", "A label such as Pd1 counts that element's sites, in the structure's order.", "The formation energy is relative to hcp Sc (ferromagnetic in r²SCAN, unlike the real metal; the moments lower that metal by about 40 meV per Sc atom) and fcc Pd (ferromagnetic in r²SCAN, unlike the real metal; the moments lower that metal by about 10 meV per Pd atom)."], "structure": {"cell": {"a": 4.871, "c": 4.525}, "sites": [["Sc", "1a", 0, 0, 0], ["Pd", "2c", "1/3", "2/3", 0], ["Pd", "3g", 0.3407, 0, 0.5]], "relaxed_in": "r²SCAN", "before_relaxation": {"source": "a calculated one from the Open Quantum Materials Database", "space_group": "P-62m", "cell": {"a": 4.903, "c": 4.553}, "sites": [["Sc", "1a", 0, 0, 0], ["Pd", "2c", "1/3", "2/3", 0], ["Pd", "3g", 0.34, 0, 0.5]]}}, "values": {"formation_energy_eV_per_atom": -0.588, "energy_above_hull_meV_per_atom": 19, "cohesive_energy_eV_per_atom": 4.68, "band_gap_eV": 0.0, "states_at_fermi_level_per_eV_per_atom": 0.39, "unenhanced_sommerfeld_coefficient_mJ_per_K2_per_mol_of_atoms": 0.93, "density_g_per_cm3": 10.31, "volume_Å3_per_atom": 15.49, "magnetic_order": "none", "dimensions_of_bonding": 3, "is_polar": false, "nearest_neighbours_Å": {"Pd–Pd": 2.77, "Sc–Pd": 2.81}, "neighbours": {"Sc": "12 Pd at 2.81 Å [anticuboctahedron]", "Pd1": "9 Pd (6 at 2.77 and 3 at 2.81 Å) and 3 Sc at 2.81 Å [anticuboctahedron]", "Pd2": "10 Pd (4 at 2.77, 4 at 2.78 and 2 at 2.87 Å) and 2 Sc at 2.81 Å [anticuboctahedron]"}, "lowest_mixture_of_other_formulas": [{"formula": "ScPd8", "space_group": "I4/mmm", "share_of_atoms": 0.6, "formation_energy_eV_per_atom": -0.417, "structure_is_from": "Alexandria"}, {"formula": "ScPd3", "space_group": "Pm-3m", "share_of_atoms": 0.4, "formation_energy_eV_per_atom": -0.867, "structure_is_from": "the Materials Project"}], "energy_above_that_mixture_meV_per_atom": 9}, "notes_on_the_results": {"notes": ["The crystal lies 19 meV per atom above another structure of this formula, one from OQMD in space group Cmmm. That structure has a formation energy of −0.607 eV per atom and 15.4 Å³ per atom, and is listed with 6 atoms in its primitive cell. On its own mesh of k-points, that structure's gap is zero in r²SCAN.", "No lower state came from starting with parallel spins."]}, "run_times": {"relaxation_and_ground_state": ["The learned potential PET-MAD, first guess at the structure, which DFT may not use (6 atoms): 11 s on 4 vCPUs (AMD EPYC).", "r²SCAN single point, 5 runs (6 atoms): from 7 s (392 k-points, light settings) to 16 s (1,100 k-points) on 4 vCPUs (AMD EPYC), summing to 55 s.", "r²SCAN relaxation, 2 runs (6 atoms): 14 s (8×8×8 k-mesh, 5 steps) and 19 s (1,100 k-points, 4 steps) on 4 vCPUs (AMD EPYC).", "r²SCAN single point with band energies (6 atoms, 576 k-points, bands at 210 k-points): 20 s on 4 vCPUs (AMD EPYC).", "Together these used 7.9 vCPU-minutes."]}}